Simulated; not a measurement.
{"formula": "Ba3SnCl8", "space_group": "I4/mmm", "property": "spin–orbit splittings at the band edges", "method": {"name": "r²SCAN with spin–orbit coupling", "program": "dft", "known_error": "In our tests on 11 semiconductors with no atom heavier than tellurium, r²SCAN's split-off energies were typically 5% under the measured ones (in Carrier and Wei, arXiv:cond-mat/0403409), while its gaps are usually too narrow, and its spin splittings have had only one test against measurement (Sakano et al., arXiv:1205.3005)."}, "notes": ["The bands, and so the gap, were made self-consistent with spin–orbit coupling, with no atom moved.", "The crystal has an inversion, which with time reversal keeps every level twofold, so no band's spins are split.", "Coordinates of k are in the reciprocal axes of the conventional cell.", "The remaining notes are on the crystal's structure and ground state.", "The gap of a halide in r²SCAN+rVV10 is typically 25 to 35% too narrow, by our tests.", "With spin–orbit coupling a gap in r²SCAN+rVV10 is usually too narrow, so it needn't be nearer the real one than the gap without."], "structure": {"cell": {"a": 7.185, "c": 14.352}, "sites": [["Ba", "2a", 0, 0, 0], ["Ba", "4d", 0, 0.5, 0.25], ["Sn", "2b", 0, 0, 0.5], ["Cl", "16m", 0.2426, 0.2426, 0.3784]], "relaxed_in": "r²SCAN+rVV10", "starting_structure": "a calculated one, made by putting other elements into a structure from the Materials Project or the Crystallography Open Database and relaxing it with the learned potential PET-OMat"}, "values": {"r²SCAN_gap_without_the_coupling_eV": 4.15, "r²SCAN_gap_with_the_coupling_eV": 4.03, "valence_top_at": "zone-boundary point k = (0.5, 0.5, 0.5)", "conduction_bottom_at": "near k = (0.51, 0, 0.1)", "valence_spin_splitting_meV": 0, "valence_spin_splitting_coefficient_α_eV_Å": 0, "conduction_spin_splitting_meV": 0, "conduction_spin_splitting_coefficient_α_eV_Å": 0}, "ground_state": {"method": "r²SCAN+rVV10", "program": "dft", "energy_above_hull_meV_per_atom": 38, "magnetic_order": "none"}, "notes_on_the_results": {"notes": ["Without the coupling, the conduction edge at the zone-boundary point k = (0.5, 0, 0.5) has three levels within 699 meV. With it, the second pair of levels there lies 486 meV higher than the first, and the third 876 meV higher. The closest fit to one threefold level has a split-off energy of 452 meV. That doesn't count as a value, since levels so far apart may be unrelated, and fit by chance.", "Without the coupling, the valence edge isn't a threefold level that lies clear of the other bands, so it gets no split-off energy."]}, "run_times": {"this_property": ["r²SCAN single point, 2 runs (12 atoms): 13 s (32 k-points) and 16 s (147 k-points) on 4 vCPUs (Intel Xeon).", "r²SCAN single point with band energies, 4 runs (12 atoms, 32 k-points): from 11 s (bands at 12 k-points) to 22 s (bands at 42 k-points) on 4 vCPUs (Intel Xeon), summing to 67 s.", "r²SCAN+SOC single point with band energies (12 atoms, 32 k-points, with a search for the band edges over many further k-points): 22 s on 16 vCPUs (Intel Xeon).", "Together these used 12 vCPU-minutes."]}}